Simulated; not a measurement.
{"formula": "ScPt7Ge2", "space_group": "I4/mmm", "property": "relaxed structure and formation energy", "method": {"name": "r²SCAN", "program": "our DFT code", "known_error": "On alloys and other crystals with few anions or none in our tests, it missed measured formation enthalpies by 0.05 eV per atom and volumes by 1.5% on average. Its competing phases and elements may have used any of our builds. Put on one zero, their energies agreed within 0.13 meV per atom in nine of ten, but about one magnetic run in fifty ended in another state."}, "notes": ["A learned potential took the relaxation's first steps, and DFT finished it. No distortion of lower symmetry was looked for, except any that an order of spins or orbitals brings, so the crystal may be unstable against one.", "The values with spin–orbit coupling rest on a further run, with no atom moved. All the others leave it out. In our tests on six compounds, our DFT code and VASP differed by 0.01 eV per atom on average in the coupling's effect on the formation energy.", "The hull is built from a list of measured and predicted phases of these elements, in the same method. Most of those were relaxed by a learned potential and then loosely by DFT, which in a few left the potential's cell as it was.", "In our tests the cohesive energies of 22 transition metals missed by 0.4 eV per atom on average, and a compound carries its elements' errors in proportion.", "The states at the Fermi level are averaged over about 0.1 eV.", "A label such as Pt1 counts that element's sites, in the structure's order.", "The formation energy is relative to hcp Sc (ferromagnetic in r²SCAN, unlike the real metal; the moments lower that metal by about 40 meV per Sc atom), fcc Pt and diamond Ge.", "Our list of phases has no other structure of this formula, so none was compared."], "values": {"formation_energy_eV_per_atom": -0.727, "energy_above_hull_meV_per_atom": 14, "cohesive_energy_eV_per_atom": 5.88, "band_gap_eV": 0.0, "states_at_fermi_level_per_eV_per_atom": 0.27, "unenhanced_sommerfeld_coefficient_mJ_per_K2_per_mol_of_atoms": 0.64, "density_g_per_cm3": 15.89, "volume_Å3_per_atom": 16.25, "magnetic_order": "none", "formation_energy_with_spin_orbit_eV_per_atom": -0.682, "band_gap_with_spin_orbit_eV": 0.0, "states_at_fermi_level_with_spin_orbit_per_eV_per_atom": 0.26, "dimensions_of_bonding": 3, "is_polar": false, "nearest_neighbours_Å": {"Pt–Ge": 2.5, "Pt–Pt": 2.83, "Sc–Pt": 2.83}, "neighbours": {"Sc": "12 Pt (8 at 2.83 and 4 at 2.84 Å) [cuboctahedron]", "Pt1": "8 Pt at 2.83 Å and 4 Sc at 2.84 Å [cuboctahedron]", "Pt2": "4 Ge at 2.53 Å and 6 Pt (4 at 2.84 and 2 at 3.04 Å)", "Pt3": "2 Ge at 2.50 Å (107° apart), 2 Sc at 2.83 Å and 7 Pt (2 at 2.83, 4 at 2.84 and 1 at 3.04 Å)", "Ge": "8 Pt (4 at 2.50 and 4 at 2.53 Å) [cube]"}, "lowest_mixture_of_other_formulas": [{"formula": "ScPt5Ge", "space_group": "P4/mmm", "share_of_atoms": 0.7, "formation_energy_eV_per_atom": -0.874, "structure_is_from": "Alexandria"}, {"formula": "Pt2Ge", "space_group": "I4/mmm", "share_of_atoms": 0.3, "formation_energy_eV_per_atom": -0.428, "structure_is_by_analogy": true}], "energy_above_that_mixture_meV_per_atom": 14}, "structure": {"cell": {"a": 4.015, "c": 20.166}, "sites": [["Sc", "2a", 0, 0, 0], ["Pt", "2b", 0, 0, 0.5], ["Pt", "4d", 0, 0.5, 0.25], ["Pt", "8g", 0, 0.5, 0.0992], ["Ge", "4e", 0, 0, 0.3265]], "relaxed_in": "r²SCAN", "before_relaxation": {"source": "a calculated one from the Alexandria database", "space_group": "I4/mmm", "cell": {"a": 4.049, "c": 20.369}, "sites": [["Sc", "2a", 0, 0, 0], ["Pt", "2b", 0, 0, 0.5], ["Pt", "4d", 0, 0.5, 0.25], ["Pt", "8g", 0, 0.5, 0.099], ["Ge", "4e", 0, 0, 0.3264]]}}, "notes_on_the_results": {"notes": ["The relaxed crystal is itself among the listed phases, one from Alexandria.", "No lower state came from starting with parallel spins."]}, "run_times": {"relaxation_and_ground_state": ["The learned potential PET-MAD, first guess at the structure, which DFT may not use (10 atoms): 11 s on 4 vCPUs (Intel Xeon).", "Our DFT code, r²SCAN single point, 5 runs (10 atoms): from 7 s (243 k-points, light settings) to 16 s (576 k-points) on 4 vCPUs (AMD EPYC), summing to 57 s.", "Our DFT code, r²SCAN relaxation (10 atoms, 256 k-points, 6 steps): 9 s on 16 vCPUs (AMD EPYC).", "Our DFT code, r²SCAN single point with band energies (10 atoms, 288 k-points, bands at 157 k-points): 12 s on 16 vCPUs (AMD EPYC).", "Our DFT code, r²SCAN single point with density of states (10 atoms, 147 k-points, 1,176-point k-mesh for the density of states): 20 s on 4 vCPUs (AMD EPYC).", "Our DFT code, r²SCAN+SOC single point with density of states (10 atoms, 147 k-points, 1,176-point k-mesh for the density of states): 21 s on 16 vCPUs (AMD EPYC).", "Together these used 17 vCPU-minutes."]}}